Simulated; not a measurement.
{"material": "amorphous Dy₀.₉Ta₀.₁O₀.₉₇N₀.₄₂ on GaN", "family": "amorphous insulators on GaN and silicon carbide", "design": {"channel": "GaN", "host": "Dy", "guest": "Ta", "share": 0.1, "nitrogen": 0.3}, "what": "one periodic stack of amorphous Dy₀.₉Ta₀.₁O₀.₉₇N₀.₄₂ and GaN(0001), with two interfaces", "formula": "Dy41Ga120Ta4H18N141O49", "method": "Quenched from the melt with the learned potential PET-MAD, and partly relaxed in r²SCAN (our DFT code) with the channel's inner planes held. The barriers use this stack's line-up, HSE06 edges for the channel, and dielectric-dependent PBE0 edges for the vibrating glass. The channel is two mirrored halves, whose backs are capped with hydrogen and face each other across a gap.", "check_against_measurements": {"summary": "Barriers for holes were compared with 18 photoemission values from three groups, mostly of simple oxides on GaN. A change of insulator within one group's values was 0.63 eV off, against 1.03 eV for predicting no change, but among the metal oxides alone it was hardly better than predicting no change. Barriers for electrons failed the same check (1.6 eV off, no better than no change), and oxynitrides, the interface's own dipole and the other properties are unchecked.", "properties": {"barrier for holes": {"bar": "missed, with an error in a change of 0.63 eV, where 0.5 was allowed and predicting no change gives 1.03", "least_change_taken_as_resolved": "0.65 eV"}}, "failed": {"barrier for electrons": "an error in a change of 1.63 eV, against a bar of 0.50 and 1.60 for predicting no change"}}, "known_limit": "Against 12 measured cases on GaN and SiC, ten of this method's conduction edges were within about 0.8 eV, as often high as low. MgO's was about 3 eV too low, and that of an oxide of Al and Ti 1.5 eV too high. So a change in the barrier for electrons between insulators was no better than predicting none. Where our DFT code holds a lanthanide's 4f shell in the core, it uses pslibrary's PAW files with an added f projector. That projector was set by agreement with VASP, so a repeat in VASP isn't wholly independent.", "caveats": ["The learned potential treated Dy as Y. DFT has Dy with its 4f shell in the core, so the edges leave out any 4f levels.", "By our own rule, a cell is partly crystallised if its cations' strongest Bragg peak is over half a perfect crystal's. Glassy ones have 0.15 to 0.4 of it, and some lie between.", "The hybrid's gaps of these glasses can miss those of real films by about 2 eV either way. Silica's is 9.9 eV against a measured 8.9 (Afanas'ev and Stesmans, 2000), and MgO's barriers on GaN are 2.3 eV for holes and 0.1 for electrons, against a measured 1.2 and 2.8 (Supardan and colleagues, 2019)."], "quench_ps": 13.8, "partly_crystallised": false, "strongest_bragg_peak_of_the_cations": 0.393, "barriers_ev": {"electrons": 1.882, "holes": -1.134}, "r2scan_gap_at_one_k_point_ev": 0.848, "largest_force_left_ev_angstrom": 0.131, "structure_from_learned_potential": {"lattice_angstrom": [[9.567, 5.524, 0.0], [-9.567, 5.524, 0.0], [0.0, 0.0, 48.041]], "sites_fractional": [["Ga", 0.9945, 0.4998, 0.5739], ["Ga", 0.1649, 0.8275, 0.5863], ["Ga", 0.0224, 0.0117, 0.5861], ["Ga", 0.1655, 0.3461, 0.586], ["Ga", 0.3429, 0.671, 0.5861], ["Ga", 0.307, 0.1526, 0.5844], ["Ga", 0.4887, 0.4823, 0.5852], ["Ga", 0.6663, 0.8334, 0.5776], ["Ga", 0.495, 0.0139, 0.587], ["Ga", 0.6606, 0.3308, 0.5842], ["Ga", 0.8351, 0.6746, 0.5856], ["Ga", 0.8323, 0.1624, 0.584], ["N", 0.1703, 0.664, 0.5711], ["N", 0.3227, 0.994, 0.5705], ["N", 0.1632, 0.1834, 0.5686], ["N", 0.3346, 0.5041, 0.5713], ["N", 0.5019, 0.843, 0.5718], ["N", 0.4893, 0.3193, 0.5706], ["N", 0.6593, 0.6595, 0.5724], ["N", 0.8409, 0.997, 0.5718], ["N", 0.6685, 0.1676, 0.5708], ["N", 0.8286, 0.5046, 0.5704], ["N", 0.0028, 0.8354, 0.5714], ["N", 0.9958, 0.3323, 0.5701], ["Ga", 0.1702, 0.6698, 0.5294], ["Ga", 0.3322, 0.9997, 0.5303], ["Ga", 0.1669, 0.1689, 0.5293], ["Ga", 0.3331, 0.4998, 0.5305], ["Ga", 0.4985, 0.8352, 0.53], ["Ga", 0.4977, 0.3306, 0.5302], ["Ga", 0.6654, 0.6637, 0.53], ["Ga", 0.8368, 0.0011, 0.5298], ["Ga", 0.6662, 0.1663, 0.5304], ["Ga", 0.8296, 0.5003, 0.5289], ["Ga", 0.0012, 0.8343, 0.5307], ["Ga", 0.0005, 0.3305, 0.5289], ["N", 0.0, 0.5, 0.5167], ["N", 0.1667, 0.8333, 0.5167], ["N", 0.0, 0.0, 0.5167], ["N", 0.1667, 0.3333, 0.5167], ["N", 0.3333, 0.6667, 0.5167], ["N", 0.3333, 0.1667, 0.5167], ["N", 0.5, 0.5, 0.5167], ["N", 0.6667, 0.8333, 0.5167], ["N", 0.5, 0.0, 0.5167], ["N", 0.6667, 0.3333, 0.5167], ["N", 0.8333, 0.6667, 0.5167], ["N", 0.8333, 0.1667, 0.5167], ["Ga", 0.0, 0.5, 0.4759], ["Ga", 0.1667, 0.8333, 0.4759], ["Ga", 0.0, 0.0, 0.4759], ["Ga", 0.1667, 0.3333, 0.4759], ["Ga", 0.3333, 0.6667, 0.4759], ["Ga", 0.3333, 0.1667, 0.4759], ["Ga", 0.5, 0.5, 0.4759], ["Ga", 0.6667, 0.8333, 0.4759], ["Ga", 0.5, 0.0, 0.4759], ["Ga", 0.6667, 0.3333, 0.4759], ["Ga", 0.8333, 0.6667, 0.4759], ["Ga", 0.8333, 0.1667, 0.4759], ["N", 0.1667, 0.6667, 0.4626], ["N", 0.3333, 1.0, 0.4626], ["N", 0.1667, 0.1667, 0.4626], ["N", 0.3333, 0.5, 0.4626], ["N", 0.5, 0.8333, 0.4626], ["N", 0.5, 0.3333, 0.4626], ["N", 0.6667, 0.6667, 0.4626], ["N", 0.8333, 1.0, 0.4626], ["N", 0.6667, 0.1667, 0.4626], ["N", 0.8333, 0.5, 0.4626], ["N", 0.0, 0.8333, 0.4626], ["N", 1.0, 0.3333, 0.4626], ["Ga", 0.1667, 0.6667, 0.4219], ["Ga", 0.3333, 1.0, 0.4219], ["Ga", 0.1667, 0.1667, 0.4219], ["Ga", 0.3333, 0.5, 0.4219], ["Ga", 0.5, 0.8333, 0.4219], ["Ga", 0.5, 0.3333, 0.4219], ["Ga", 0.6667, 0.6667, 0.4219], ["Ga", 0.8333, 1.0, 0.4219], ["Ga", 0.6667, 0.1667, 0.4219], ["Ga", 0.8333, 0.5, 0.4219], ["Ga", 0.0, 0.8333, 0.4219], ["Ga", 1.0, 0.3333, 0.4219], ["N", 0.0, 0.5, 0.4085], ["N", 0.1667, 0.8333, 0.4085], ["N", 0.0, 0.0, 0.4085], ["N", 0.1667, 0.3333, 0.4085], ["N", 0.3333, 0.6667, 0.4085], ["N", 0.3333, 0.1667, 0.4085], ["N", 0.5, 0.5, 0.4085], ["N", 0.6667, 0.8333, 0.4085], ["N", 0.5, 0.0, 0.4085], ["N", 0.6667, 0.3333, 0.4085], ["N", 0.8333, 0.6667, 0.4085], ["N", 0.8333, 0.1667, 0.4085], ["Ga", 0.0, 0.5, 0.3678], ["Ga", 0.1667, 0.8333, 0.3678], ["Ga", 0.0, 0.0, 0.3678], ["Ga", 0.1667, 0.3333, 0.3678], ["Ga", 0.3333, 0.6667, 0.3678], ["Ga", 0.3333, 0.1667, 0.3678], ["Ga", 0.5, 0.5, 0.3678], ["Ga", 0.6667, 0.8333, 0.3678], ["Ga", 0.5, 0.0, 0.3678], ["Ga", 0.6667, 0.3333, 0.3678], ["Ga", 0.8333, 0.6667, 0.3678], ["Ga", 0.8333, 0.1667, 0.3678], ["N", 0.1667, 0.6667, 0.3545], ["N", 0.3333, 1.0, 0.3545], ["N", 0.1667, 0.1667, 0.3545], ["N", 0.3333, 0.5, 0.3545], ["N", 0.5, 0.8333, 0.3545], ["N", 0.5, 0.3333, 0.3545], ["N", 0.6667, 0.6667, 0.3545], ["N", 0.8333, 1.0, 0.3545], ["N", 0.6667, 0.1667, 0.3545], ["N", 0.8333, 0.5, 0.3545], ["N", 0.0, 0.8333, 0.3545], ["N", 1.0, 0.3333, 0.3545], ["H", 0.3333, 1.0, 0.3332], ["H", 0.1667, 0.1667, 0.3332], ["H", 0.3333, 0.5, 0.3332], ["H", 0.5, 0.8333, 0.3332], ["H", 0.6667, 0.6667, 0.3332], ["H", 0.6667, 0.1667, 0.3332], ["H", 0.8333, 0.5, 0.3332], ["H", 0.0, 0.8333, 0.3332], ["H", 1.0, 0.3333, 0.3332], ["Ga", 0.9995, 0.4998, 0.0084], ["Ga", 0.1653, 0.8349, 0.0087], ["Ga", 0.0027, 0.9989, 0.9945], ["Ga", 0.1662, 0.3335, 0.9964], ["Ga", 0.3301, 0.6621, 0.9995], ["Ga", 0.3318, 0.1704, 0.007], ["Ga", 0.4927, 0.5015, 0.9963], ["Ga", 0.6608, 0.8317, 0.9986], ["Ga", 0.5035, 0.0077, 0.9983], ["Ga", 0.6709, 0.3383, 0.9982], ["Ga", 0.836, 0.669, 0.0013], ["Ga", 0.8318, 0.163, 0.9977], ["N", 0.166, 0.6684, 0.0149], ["N", 0.3342, 0.0026, 0.0137], ["N", 0.1624, 0.1658, 0.0127], ["N", 0.3299, 0.4965, 0.0138], ["N", 0.495, 0.8361, 0.0127], ["N", 0.5021, 0.3367, 0.0119], ["N", 0.6641, 0.6645, 0.012], ["N", 0.8351, 0.998, 0.0115], ["N", 0.669, 0.1712, 0.0124], ["N", 0.8325, 0.5002, 0.0147], ["N", 0.0002, 0.8373, 0.0143], ["N", 0.9995, 0.3317, 0.0126], ["Ga", 0.1687, 0.6665, 0.0563], ["Ga", 0.3362, 0.0013, 0.0558], ["Ga", 0.1632, 0.1663, 0.054], ["Ga", 0.3331, 0.4987, 0.0536], ["Ga", 0.5, 0.8338, 0.0534], ["Ga", 0.5027, 0.3369, 0.0541], ["Ga", 0.6649, 0.6664, 0.0532], ["Ga", 0.8335, 0.9992, 0.0526], ["Ga", 0.6678, 0.1675, 0.0533], ["Ga", 0.8312, 0.4998, 0.0554], ["Ga", 0.9976, 0.8347, 0.0551], ["Ga", 0.0, 0.33, 0.0543], ["N", 0.0, 0.5, 0.0674], ["N", 0.1667, 0.8333, 0.0674], ["N", 0.0, 0.0, 0.0674], ["N", 0.1667, 0.3333, 0.0674], ["N", 0.3333, 0.6667, 0.0674], ["N", 0.3333, 0.1667, 0.0674], ["N", 0.5, 0.5, 0.0674], ["N", 0.6667, 0.8333, 0.0674], ["N", 0.5, 0.0, 0.0674], ["N", 0.6667, 0.3333, 0.0674], ["N", 0.8333, 0.6667, 0.0674], ["N", 0.8333, 0.1667, 0.0674], ["Ga", 0.0, 0.5, 0.1081], ["Ga", 0.1667, 0.8333, 0.1081], ["Ga", 0.0, 0.0, 0.1081], ["Ga", 0.1667, 0.3333, 0.1081], ["Ga", 0.3333, 0.6667, 0.1081], ["Ga", 0.3333, 0.1667, 0.1081], ["Ga", 0.5, 0.5, 0.1081], ["Ga", 0.6667, 0.8333, 0.1081], ["Ga", 0.5, 0.0, 0.1081], ["Ga", 0.6667, 0.3333, 0.1081], ["Ga", 0.8333, 0.6667, 0.1081], ["Ga", 0.8333, 0.1667, 0.1081], ["N", 0.1667, 0.6667, 0.1214], ["N", 0.3333, 1.0, 0.1214], ["N", 0.1667, 0.1667, 0.1214], ["N", 0.3333, 0.5, 0.1214], ["N", 0.5, 0.8333, 0.1214], ["N", 0.5, 0.3333, 0.1214], ["N", 0.6667, 0.6667, 0.1214], ["N", 0.8333, 1.0, 0.1214], ["N", 0.6667, 0.1667, 0.1214], ["N", 0.8333, 0.5, 0.1214], ["N", 0.0, 0.8333, 0.1214], ["N", 1.0, 0.3333, 0.1214], ["Ga", 0.1667, 0.6667, 0.1622], ["Ga", 0.3333, 1.0, 0.1622], ["Ga", 0.1667, 0.1667, 0.1622], ["Ga", 0.3333, 0.5, 0.1622], ["Ga", 0.5, 0.8333, 0.1622], ["Ga", 0.5, 0.3333, 0.1622], ["Ga", 0.6667, 0.6667, 0.1622], ["Ga", 0.8333, 1.0, 0.1622], ["Ga", 0.6667, 0.1667, 0.1622], ["Ga", 0.8333, 0.5, 0.1622], ["Ga", 0.0, 0.8333, 0.1622], ["Ga", 1.0, 0.3333, 0.1622], ["N", 0.0, 0.5, 0.1755], ["N", 0.1667, 0.8333, 0.1755], ["N", 0.0, 0.0, 0.1755], ["N", 0.1667, 0.3333, 0.1755], ["N", 0.3333, 0.6667, 0.1755], ["N", 0.3333, 0.1667, 0.1755], ["N", 0.5, 0.5, 0.1755], ["N", 0.6667, 0.8333, 0.1755], ["N", 0.5, 0.0, 0.1755], ["N", 0.6667, 0.3333, 0.1755], ["N", 0.8333, 0.6667, 0.1755], ["N", 0.8333, 0.1667, 0.1755], ["Ga", 0.0, 0.5, 0.2162], ["Ga", 0.1667, 0.8333, 0.2162], ["Ga", 0.0, 0.0, 0.2162], ["Ga", 0.1667, 0.3333, 0.2162], ["Ga", 0.3333, 0.6667, 0.2162], ["Ga", 0.3333, 0.1667, 0.2162], ["Ga", 0.5, 0.5, 0.2162], ["Ga", 0.6667, 0.8333, 0.2162], ["Ga", 0.5, 0.0, 0.2162], ["Ga", 0.6667, 0.3333, 0.2162], ["Ga", 0.8333, 0.6667, 0.2162], ["Ga", 0.8333, 0.1667, 0.2162], ["N", 0.1667, 0.6667, 0.2296], ["N", 0.3333, 1.0, 0.2296], ["N", 0.1667, 0.1667, 0.2296], ["N", 0.3333, 0.5, 0.2296], ["N", 0.5, 0.8333, 0.2296], ["N", 0.5, 0.3333, 0.2296], ["N", 0.6667, 0.6667, 0.2296], ["N", 0.8333, 1.0, 0.2296], ["N", 0.6667, 0.1667, 0.2296], ["N", 0.8333, 0.5, 0.2296], ["N", 0.0, 0.8333, 0.2296], ["N", 1.0, 0.3333, 0.2296], ["H", 0.3333, 1.0, 0.2508], ["H", 0.1667, 0.1667, 0.2508], ["H", 0.3333, 0.5, 0.2508], ["H", 0.5, 0.8333, 0.2508], ["H", 0.6667, 0.6667, 0.2508], ["H", 0.6667, 0.1667, 0.2508], ["H", 0.8333, 0.5, 0.2508], ["H", 0.0, 0.8333, 0.2508], ["H", 1.0, 0.3333, 0.2508], ["O", 0.8482, 0.1533, 0.6216], ["N", 0.949, 0.8862, 0.8187], ["O", 0.2235, 0.6465, 0.6736], ["O", 0.9848, 0.0035, 0.6758], ["O", 0.5706, 0.2681, 0.6776], ["N", 0.4737, 0.5007, 0.9568], ["Dy", 0.0812, 0.5506, 0.6415], ["Dy", 0.4434, 0.8347, 0.9393], ["N", 0.8564, 0.3144, 0.7821], ["Dy", 0.0314, 0.1853, 0.65], ["O", 0.443, 0.4869, 0.7435], ["N", 0.0205, 0.9845, 0.956], ["Dy", 0.748, 0.1015, 0.874], ["O", 0.1485, 0.3911, 0.6246], ["N", 0.2945, 0.6374, 0.9619], ["N", 0.2111, 0.8686, 0.8149], ["O", 0.0911, 0.4443, 0.9089], ["Dy", 0.5617, 0.2181, 0.9303], ["O", 0.8107, 0.6526, 0.8525], ["Dy", 0.1709, 0.6475, 0.8902], ["Dy", 0.7309, 0.524, 0.652], ["O", 0.1505, 0.7684, 0.624], ["O", 0.5978, 0.0408, 0.8386], ["Dy", 0.8177, 0.4746, 0.8789], ["Dy", 0.4085, 0.8565, 0.8206], ["Dy", 0.0956, 0.3195, 0.8741], ["O", 0.3543, 0.1563, 0.9113], ["Dy", 0.5692, 0.2043, 0.8207], ["O", 0.8811, 0.2042, 0.6781], ["N", 0.3649, 0.1804, 0.7315], ["Dy", 0.0093, 0.4562, 0.8183], ["O", 0.6946, 0.374, 0.9603], ["N", 0.0233, 0.8396, 0.7373], ["Ta", 0.318, 0.4911, 0.8246], ["O", 0.635, 0.8317, 0.961], ["O", 0.71, 0.8651, 0.854], ["O", 0.7329, 0.7956, 0.7175], ["N", 0.3321, 0.8604, 0.7329], ["O", 0.4463, 0.4181, 0.6214], ["Dy", 0.8136, 0.9761, 0.9356], ["Dy", 0.4262, 0.3516, 0.8745], ["Dy", 0.469, 0.0599, 0.7093], ["N", 0.6963, 0.147, 0.7251], ["Ta", 0.0146, 0.7456, 0.8272], ["O", 0.2582, 0.2789, 0.673], ["Dy", 0.8982, 0.8844, 0.8733], ["O", 0.6183, 0.4368, 0.9013], ["Dy", 0.0211, 0.7951, 0.9341], ["O", 0.7315, 0.6819, 0.7773], ["O", 0.4904, 0.0339, 0.9607], ["O", 0.0247, 0.6144, 0.8549], ["O", 0.0193, 0.1379, 0.7388], ["O", 0.1127, 0.9262, 0.8691], ["Dy", 0.5136, 0.4004, 0.7092], ["Dy", 0.5103, 0.746, 0.8757], ["O", 0.9449, 0.5823, 0.9138], ["O", 0.6194, 0.9261, 0.9062], ["Dy", 0.6984, 0.1882, 0.6467], ["Dy", 0.6955, 0.7101, 0.823], ["O", 0.8248, 0.7807, 0.9144], ["Dy", 0.2574, 0.9437, 0.7671], ["O", 0.2813, 0.3664, 0.9039], ["Ta", 0.3088, 0.4945, 0.9401], ["O", 0.4763, 0.0388, 0.7882], ["N", 0.2236, 0.5449, 0.8479], ["O", 0.676, 0.3537, 0.6215], ["O", 0.8746, 0.4327, 0.6597], ["Dy", 0.5725, 0.7075, 0.758], ["O", 0.8708, 0.6648, 0.9646], ["Dy", 0.3662, 0.2985, 0.7696], ["N", 0.7489, 0.513, 0.7248], ["Dy", 0.7638, 0.0138, 0.7019], ["O", 0.5576, 0.5391, 0.6737], ["N", 0.9385, 0.6998, 0.6817], ["O", 0.1838, 0.0943, 0.7829], ["Dy", 0.3214, 0.9908, 0.8807], ["N", 0.159, 0.0703, 0.6184], ["O", 0.4972, 0.5578, 0.849], ["Dy", 0.6858, 0.1, 0.7693], ["N", 0.9547, 0.6132, 0.7987], ["O", 0.3666, 0.6791, 0.6244], ["O", 0.5646, 0.3566, 0.7902], ["O", 0.1862, 0.437, 0.7914], ["N", 0.4768, 0.0547, 0.6241], ["Dy", 0.9338, 0.9339, 0.7723], ["N", 0.2405, 0.3037, 0.8392], ["Dy", 0.7716, 0.4913, 0.772], ["Dy", 0.1629, 0.1658, 0.9277], ["O", 0.7319, 0.9333, 0.7688], ["O", 0.4727, 0.6876, 0.8027], ["O", 0.3678, 0.824, 0.866], ["Ta", 0.8549, 0.7161, 0.7153], ["O", 0.0314, 0.481, 0.7258], ["Dy", 0.378, 0.8613, 0.6502], ["N", 0.1606, 0.324, 0.9577], ["O", 0.5753, 0.9785, 0.675], ["O", 0.8486, 0.7005, 0.6235], ["O", 0.2385, 0.8347, 0.9182], ["N", 0.4078, 0.1706, 0.8494], ["Dy", 0.1458, 0.0866, 0.7108], ["O", 0.3753, 0.6469, 0.91], ["N", 0.9586, 0.1005, 0.8948], ["O", 0.8333, 0.165, 0.9597], ["N", 0.7432, 0.2598, 0.9042], ["Dy", 0.0428, 0.868, 0.6492], ["Dy", 0.3686, 0.5007, 0.6519], ["Dy", 0.6845, 0.574, 0.9373], ["O", 0.8998, 0.311, 0.8525], ["Dy", 0.1447, 0.7051, 0.7116], ["O", 0.272, 0.9818, 0.6728], ["Dy", 0.8299, 0.3629, 0.7048], ["Dy", 0.0365, 0.3378, 0.7563], ["Dy", 0.3788, 0.1817, 0.6463], ["Dy", 0.9106, 0.3633, 0.9353], ["Dy", 0.1854, 0.0742, 0.8285]]}, "structure_after_r2scan": {"lattice_angstrom": [[9.567, 5.524, 0.0], [-9.567, 5.524, 0.0], [0.0, 0.0, 48.041]], "sites_fractional": [["Ga", 0.9962, 0.4995, 0.5747], ["Ga", 0.1672, 0.8274, 0.5866], ["Ga", 0.0248, 0.0112, 0.5865], ["Ga", 0.1669, 0.3453, 0.5864], ["Ga", 0.3444, 0.6699, 0.5864], ["Ga", 0.3085, 0.1526, 0.5853], ["Ga", 0.4896, 0.4813, 0.5854], ["Ga", 0.6672, 0.8329, 0.5783], ["Ga", 0.4967, 0.0144, 0.5875], ["Ga", 0.6625, 0.3303, 0.5848], ["Ga", 0.8366, 0.6739, 0.586], ["Ga", 0.8342, 0.1622, 0.5847], ["N", 0.1719, 0.6636, 0.571], ["N", 0.3245, 0.9944, 0.5707], ["N", 0.1648, 0.183, 0.5688], ["N", 0.3357, 0.5031, 0.5713], ["N", 0.5031, 0.8423, 0.5719], ["N", 0.4914, 0.3189, 0.5708], ["N", 0.6606, 0.6592, 0.5725], ["N", 0.8418, 0.9964, 0.572], ["N", 0.6708, 0.1678, 0.571], ["N", 0.8304, 0.5044, 0.5705], ["N", 0.0043, 0.8347, 0.5715], ["N", 0.9973, 0.3321, 0.5702], ["Ga", 0.1703, 0.6697, 0.5297], ["Ga", 0.3323, 0.9998, 0.5307], ["Ga", 0.1672, 0.1692, 0.5297], ["Ga", 0.3331, 0.4998, 0.5309], ["Ga", 0.4988, 0.8354, 0.5305], ["Ga", 0.4978, 0.3301, 0.5307], ["Ga", 0.6654, 0.6636, 0.5304], ["Ga", 0.8369, 0.001, 0.5303], ["Ga", 0.6664, 0.1663, 0.5308], ["Ga", 0.83, 0.5003, 0.5294], ["Ga", 0.0015, 0.8343, 0.531], ["Ga", 0.0004, 0.3305, 0.5294], ["N", 0.0, 0.5, 0.5167], ["N", 0.1667, 0.8333, 0.5167], ["N", 0.0, 0.0, 0.5167], ["N", 0.1667, 0.3333, 0.5167], ["N", 0.3333, 0.6667, 0.5167], ["N", 0.3333, 0.1667, 0.5167], ["N", 0.5, 0.5, 0.5167], ["N", 0.6667, 0.8333, 0.5167], ["N", 0.5, 0.0, 0.5167], ["N", 0.6667, 0.3333, 0.5167], ["N", 0.8333, 0.6667, 0.5167], ["N", 0.8333, 0.1667, 0.5167], ["Ga", 0.0, 0.5, 0.4759], ["Ga", 0.1667, 0.8333, 0.4759], ["Ga", 0.0, 0.0, 0.4759], ["Ga", 0.1667, 0.3333, 0.4759], ["Ga", 0.3333, 0.6667, 0.4759], ["Ga", 0.3333, 0.1667, 0.4759], ["Ga", 0.5, 0.5, 0.4759], ["Ga", 0.6667, 0.8333, 0.4759], ["Ga", 0.5, 0.0, 0.4759], ["Ga", 0.6667, 0.3333, 0.4759], ["Ga", 0.8333, 0.6667, 0.4759], ["Ga", 0.8333, 0.1667, 0.4759], ["N", 0.1667, 0.6667, 0.4626], ["N", 0.3333, 1.0, 0.4626], ["N", 0.1667, 0.1667, 0.4626], ["N", 0.3333, 0.5, 0.4626], ["N", 0.5, 0.8333, 0.4626], ["N", 0.5, 0.3333, 0.4626], ["N", 0.6667, 0.6667, 0.4626], ["N", 0.8333, 1.0, 0.4626], ["N", 0.6667, 0.1667, 0.4626], ["N", 0.8333, 0.5, 0.4626], ["N", 0.0, 0.8333, 0.4626], ["N", 1.0, 0.3333, 0.4626], ["Ga", 0.1667, 0.6667, 0.4219], ["Ga", 0.3333, 1.0, 0.4219], ["Ga", 0.1667, 0.1667, 0.4219], ["Ga", 0.3333, 0.5, 0.4219], ["Ga", 0.5, 0.8333, 0.4219], ["Ga", 0.5, 0.3333, 0.4219], ["Ga", 0.6667, 0.6667, 0.4219], ["Ga", 0.8333, 1.0, 0.4219], ["Ga", 0.6667, 0.1667, 0.4219], ["Ga", 0.8333, 0.5, 0.4219], ["Ga", 0.0, 0.8333, 0.4219], ["Ga", 1.0, 0.3333, 0.4219], ["N", 0.0, 0.5, 0.4085], ["N", 0.1667, 0.8333, 0.4085], ["N", 0.0, 0.0, 0.4085], ["N", 0.1667, 0.3333, 0.4085], ["N", 0.3333, 0.6667, 0.4085], ["N", 0.3333, 0.1667, 0.4085], ["N", 0.5, 0.5, 0.4085], ["N", 0.6667, 0.8333, 0.4085], ["N", 0.5, 0.0, 0.4085], ["N", 0.6667, 0.3333, 0.4085], ["N", 0.8333, 0.6667, 0.4085], ["N", 0.8333, 0.1667, 0.4085], ["Ga", 0.0, 0.5, 0.3678], ["Ga", 0.1667, 0.8333, 0.3678], ["Ga", 0.0, 0.0, 0.3678], ["Ga", 0.1667, 0.3333, 0.3678], ["Ga", 0.3333, 0.6667, 0.3678], ["Ga", 0.3333, 0.1667, 0.3678], ["Ga", 0.5, 0.5, 0.3678], ["Ga", 0.6667, 0.8333, 0.3678], ["Ga", 0.5, 0.0, 0.3678], ["Ga", 0.6667, 0.3333, 0.3678], ["Ga", 0.8333, 0.6667, 0.3678], ["Ga", 0.8333, 0.1667, 0.3678], ["N", 0.1667, 0.6667, 0.3545], ["N", 0.3333, 1.0, 0.3545], ["N", 0.1667, 0.1667, 0.3545], ["N", 0.3333, 0.5, 0.3545], ["N", 0.5, 0.8333, 0.3545], ["N", 0.5, 0.3333, 0.3545], ["N", 0.6667, 0.6667, 0.3545], ["N", 0.8333, 1.0, 0.3545], ["N", 0.6667, 0.1667, 0.3545], ["N", 0.8333, 0.5, 0.3545], ["N", 0.0, 0.8333, 0.3545], ["N", 1.0, 0.3333, 0.3545], ["H", 0.3333, 1.0, 0.3332], ["H", 0.1667, 0.1667, 0.3332], ["H", 0.3333, 0.5, 0.3332], ["H", 0.5, 0.8333, 0.3332], ["H", 0.6667, 0.6667, 0.3332], ["H", 0.6667, 0.1667, 0.3332], ["H", 0.8333, 0.5, 0.3332], ["H", 0.0, 0.8333, 0.3332], ["H", 1.0, 0.3333, 0.3332], ["Ga", 0.0007, 0.5007, 0.0069], ["Ga", 0.1657, 0.8354, 0.0071], ["Ga", 0.0044, 0.9984, 0.9944], ["Ga", 0.1701, 0.3337, 0.9963], ["Ga", 0.3332, 0.662, 0.9991], ["Ga", 0.3323, 0.1695, 0.0056], ["Ga", 0.498, 0.5031, 0.9957], ["Ga", 0.6626, 0.8336, 0.9986], ["Ga", 0.5045, 0.0058, 0.9976], ["Ga", 0.6725, 0.3364, 0.9976], ["Ga", 0.8388, 0.6696, 0.001], ["Ga", 0.8347, 0.1625, 0.9973], ["N", 0.1678, 0.6689, 0.0144], ["N", 0.3355, 0.0024, 0.0135], ["N", 0.1641, 0.1656, 0.013], ["N", 0.3342, 0.497, 0.0137], ["N", 0.4961, 0.836, 0.013], ["N", 0.5038, 0.3358, 0.0116], ["N", 0.6676, 0.6666, 0.012], ["N", 0.8369, 0.9984, 0.0118], ["N", 0.6707, 0.1697, 0.0121], ["N", 0.8331, 0.4991, 0.0146], ["N", 0.0013, 0.8369, 0.0146], ["N", 0.0023, 0.3331, 0.0123], ["Ga", 0.1686, 0.6668, 0.0555], ["Ga", 0.336, 0.0012, 0.0551], ["Ga", 0.1637, 0.1662, 0.0536], ["Ga", 0.3336, 0.4988, 0.0532], ["Ga", 0.4999, 0.834, 0.0532], ["Ga", 0.5024, 0.3365, 0.0534], ["Ga", 0.6653, 0.6667, 0.0528], ["Ga", 0.8338, 0.9993, 0.0524], ["Ga", 0.6679, 0.1672, 0.0528], ["Ga", 0.8315, 0.4996, 0.0549], ["Ga", 0.9981, 0.8347, 0.0547], ["Ga", 0.0002, 0.3305, 0.0537], ["N", 0.0, 0.5, 0.0674], ["N", 0.1667, 0.8333, 0.0674], ["N", 0.0, 0.0, 0.0674], ["N", 0.1667, 0.3333, 0.0674], ["N", 0.3333, 0.6667, 0.0674], ["N", 0.3333, 0.1667, 0.0674], ["N", 0.5, 0.5, 0.0674], ["N", 0.6667, 0.8333, 0.0674], ["N", 0.5, 0.0, 0.0674], ["N", 0.6667, 0.3333, 0.0674], ["N", 0.8333, 0.6667, 0.0674], ["N", 0.8333, 0.1667, 0.0674], ["Ga", 0.0, 0.5, 0.1081], ["Ga", 0.1667, 0.8333, 0.1081], ["Ga", 0.0, 0.0, 0.1081], ["Ga", 0.1667, 0.3333, 0.1081], ["Ga", 0.3333, 0.6667, 0.1081], ["Ga", 0.3333, 0.1667, 0.1081], ["Ga", 0.5, 0.5, 0.1081], ["Ga", 0.6667, 0.8333, 0.1081], ["Ga", 0.5, 0.0, 0.1081], ["Ga", 0.6667, 0.3333, 0.1081], ["Ga", 0.8333, 0.6667, 0.1081], ["Ga", 0.8333, 0.1667, 0.1081], ["N", 0.1667, 0.6667, 0.1214], ["N", 0.3333, 1.0, 0.1214], ["N", 0.1667, 0.1667, 0.1214], ["N", 0.3333, 0.5, 0.1214], ["N", 0.5, 0.8333, 0.1214], ["N", 0.5, 0.3333, 0.1214], ["N", 0.6667, 0.6667, 0.1214], ["N", 0.8333, 1.0, 0.1214], ["N", 0.6667, 0.1667, 0.1214], ["N", 0.8333, 0.5, 0.1214], ["N", 0.0, 0.8333, 0.1214], ["N", 1.0, 0.3333, 0.1214], ["Ga", 0.1667, 0.6667, 0.1622], ["Ga", 0.3333, 1.0, 0.1622], ["Ga", 0.1667, 0.1667, 0.1622], ["Ga", 0.3333, 0.5, 0.1622], ["Ga", 0.5, 0.8333, 0.1622], ["Ga", 0.5, 0.3333, 0.1622], ["Ga", 0.6667, 0.6667, 0.1622], ["Ga", 0.8333, 1.0, 0.1622], ["Ga", 0.6667, 0.1667, 0.1622], ["Ga", 0.8333, 0.5, 0.1622], ["Ga", 0.0, 0.8333, 0.1622], ["Ga", 1.0, 0.3333, 0.1622], ["N", 0.0, 0.5, 0.1755], ["N", 0.1667, 0.8333, 0.1755], ["N", 0.0, 0.0, 0.1755], ["N", 0.1667, 0.3333, 0.1755], ["N", 0.3333, 0.6667, 0.1755], ["N", 0.3333, 0.1667, 0.1755], ["N", 0.5, 0.5, 0.1755], ["N", 0.6667, 0.8333, 0.1755], ["N", 0.5, 0.0, 0.1755], ["N", 0.6667, 0.3333, 0.1755], ["N", 0.8333, 0.6667, 0.1755], ["N", 0.8333, 0.1667, 0.1755], ["Ga", 0.0, 0.5, 0.2162], ["Ga", 0.1667, 0.8333, 0.2162], ["Ga", 0.0, 0.0, 0.2162], ["Ga", 0.1667, 0.3333, 0.2162], ["Ga", 0.3333, 0.6667, 0.2162], ["Ga", 0.3333, 0.1667, 0.2162], ["Ga", 0.5, 0.5, 0.2162], ["Ga", 0.6667, 0.8333, 0.2162], ["Ga", 0.5, 0.0, 0.2162], ["Ga", 0.6667, 0.3333, 0.2162], ["Ga", 0.8333, 0.6667, 0.2162], ["Ga", 0.8333, 0.1667, 0.2162], ["N", 0.1667, 0.6667, 0.2296], ["N", 0.3333, 1.0, 0.2296], ["N", 0.1667, 0.1667, 0.2296], ["N", 0.3333, 0.5, 0.2296], ["N", 0.5, 0.8333, 0.2296], ["N", 0.5, 0.3333, 0.2296], ["N", 0.6667, 0.6667, 0.2296], ["N", 0.8333, 1.0, 0.2296], ["N", 0.6667, 0.1667, 0.2296], ["N", 0.8333, 0.5, 0.2296], ["N", 0.0, 0.8333, 0.2296], ["N", 1.0, 0.3333, 0.2296], ["H", 0.3333, 1.0, 0.2508], ["H", 0.1667, 0.1667, 0.2508], ["H", 0.3333, 0.5, 0.2508], ["H", 0.5, 0.8333, 0.2508], ["H", 0.6667, 0.6667, 0.2508], ["H", 0.6667, 0.1667, 0.2508], ["H", 0.8333, 0.5, 0.2508], ["H", 0.0, 0.8333, 0.2508], ["H", 1.0, 0.3333, 0.2508], ["O", 0.8521, 0.1512, 0.622], ["N", 0.9483, 0.8769, 0.8196], ["O", 0.2263, 0.646, 0.6737], ["O", 0.9937, 0.0024, 0.6757], ["O", 0.5726, 0.2634, 0.6775], ["N", 0.4919, 0.5054, 0.9563], ["Dy", 0.0864, 0.5509, 0.6415], ["Dy", 0.4459, 0.8329, 0.9378], ["N", 0.863, 0.3127, 0.7812], ["Dy", 0.0369, 0.1853, 0.6511], ["O", 0.4486, 0.4807, 0.7437], ["N", 0.0271, 0.981, 0.9565], ["Dy", 0.7453, 0.0911, 0.8727], ["O", 0.1506, 0.3911, 0.6244], ["N", 0.3041, 0.635, 0.9616], ["N", 0.2099, 0.8538, 0.8141], ["O", 0.0759, 0.437, 0.9066], ["Dy", 0.5561, 0.2145, 0.9291], ["O", 0.8081, 0.646, 0.855], ["Dy", 0.1773, 0.6421, 0.8886], ["Dy", 0.7387, 0.5228, 0.6529], ["O", 0.1547, 0.7671, 0.6238], ["O", 0.6031, 0.0366, 0.8369], ["Dy", 0.8181, 0.4652, 0.8776], ["Dy", 0.4138, 0.8514, 0.8196], ["Dy", 0.0913, 0.3116, 0.8735], ["O", 0.3474, 0.1492, 0.9102], ["Dy", 0.5699, 0.1997, 0.8205], ["O", 0.8855, 0.2001, 0.6788], ["N", 0.3676, 0.1739, 0.7313], ["Dy", 0.0087, 0.4492, 0.8178], ["O", 0.6987, 0.3677, 0.9597], ["N", 0.0253, 0.8354, 0.737], ["Ta", 0.3172, 0.4825, 0.8244], ["O", 0.6347, 0.8427, 0.9617], ["O", 0.7083, 0.8542, 0.8532], ["O", 0.7357, 0.7897, 0.7172], ["N", 0.3333, 0.8553, 0.7326], ["O", 0.4469, 0.4151, 0.6212], ["Dy", 0.814, 0.9712, 0.9344], ["Dy", 0.4213, 0.3407, 0.8742], ["Dy", 0.4722, 0.0552, 0.7096], ["N", 0.6989, 0.1449, 0.7255], ["Ta", 0.0179, 0.7403, 0.8279], ["O", 0.2621, 0.2805, 0.6715], ["Dy", 0.8968, 0.8762, 0.8727], ["O", 0.6145, 0.4219, 0.9009], ["Dy", 0.0254, 0.7928, 0.9326], ["O", 0.7373, 0.681, 0.7767], ["O", 0.4859, 0.0303, 0.9603], ["O", 0.0248, 0.608, 0.8559], ["O", 0.0146, 0.1274, 0.7383], ["O", 0.1115, 0.9135, 0.8691], ["Dy", 0.5187, 0.3965, 0.7092], ["Dy", 0.5092, 0.7339, 0.8747], ["O", 0.9206, 0.569, 0.9152], ["O", 0.6229, 0.9134, 0.9055], ["Dy", 0.7033, 0.1867, 0.6477], ["Dy", 0.6979, 0.6969, 0.8231], ["O", 0.8283, 0.7793, 0.9152], ["Dy", 0.2613, 0.9385, 0.7673], ["O", 0.2794, 0.3647, 0.9039], ["Ta", 0.3238, 0.4929, 0.9403], ["O", 0.476, 0.0368, 0.7882], ["N", 0.2261, 0.5401, 0.8479], ["O", 0.6843, 0.3537, 0.6219], ["O", 0.88, 0.4282, 0.6602], ["Dy", 0.5744, 0.7024, 0.7581], ["O", 0.8852, 0.6638, 0.9652], ["Dy", 0.371, 0.2913, 0.769], ["N", 0.7533, 0.5085, 0.7237], ["Dy", 0.7686, 0.0125, 0.7035], ["O", 0.561, 0.5335, 0.6734], ["N", 0.9423, 0.6968, 0.6812], ["O", 0.1853, 0.0872, 0.7826], ["Dy", 0.3219, 0.9841, 0.8798], ["N", 0.1622, 0.0689, 0.6183], ["O", 0.4955, 0.5462, 0.8487], ["Dy", 0.6894, 0.098, 0.7696], ["N", 0.9396, 0.5981, 0.8016], ["O", 0.3709, 0.6786, 0.6244], ["O", 0.5684, 0.3533, 0.7899], ["O", 0.1855, 0.4296, 0.7915], ["N", 0.4808, 0.0545, 0.6244], ["Dy", 0.9312, 0.9219, 0.7723], ["N", 0.2373, 0.2955, 0.8395], ["Dy", 0.7739, 0.4838, 0.7713], ["Dy", 0.1598, 0.1606, 0.9266], ["O", 0.7338, 0.9304, 0.7675], ["O", 0.475, 0.6793, 0.8025], ["O", 0.3753, 0.8211, 0.8654], ["Ta", 0.8577, 0.7112, 0.7148], ["O", 0.0373, 0.4782, 0.7263], ["Dy", 0.384, 0.8605, 0.6508], ["N", 0.1775, 0.3234, 0.958], ["O", 0.5812, 0.9774, 0.6753], ["O", 0.8506, 0.6992, 0.6237], ["O", 0.2391, 0.8261, 0.9177], ["N", 0.405, 0.161, 0.8486], ["Dy", 0.142, 0.0715, 0.7122], ["O", 0.3735, 0.6397, 0.9096], ["N", 0.9591, 0.0934, 0.8949], ["O", 0.8447, 0.1633, 0.9596], ["N", 0.7339, 0.2432, 0.9038], ["Dy", 0.0474, 0.8669, 0.6495], ["Dy", 0.3727, 0.4977, 0.6522], ["Dy", 0.7026, 0.5655, 0.9355], ["O", 0.8962, 0.3052, 0.8524], ["Dy", 0.1463, 0.7002, 0.7116], ["O", 0.2758, 0.9776, 0.6723], ["Dy", 0.8368, 0.3595, 0.7052], ["Dy", 0.0414, 0.3324, 0.756], ["Dy", 0.3825, 0.1804, 0.6476], ["Dy", 0.9008, 0.354, 0.9339], ["Dy", 0.1836, 0.0688, 0.8279]]}, "definitions": "The barrier for holes is the channel's valence edge less the insulator's, and that for electrons is the insulator's conduction edge less the channel's. By our own rule, the glass's valence edge passes over one filled level for every 20 anions, which in oxides usually puts it 0.2 to 0.7 eV under the highest, and with nitrogen can put it further. Its conduction edge passes over up to as many empty levels that are spread over fewer than ten atoms.", "run_times": ["r²SCAN and HSE06 on the channel's crystal in our DFT code (4 atoms): 11 s on 16 vCPUs (Intel Xeon).", "melt, quench and vibrations of the glass with PET-MAD, 6 runs (98 atoms): 1,580 to 2,292 s each on 4 vCPUs (AMD EPYC).", "r²SCAN relaxation of the glass in our DFT code, 6 runs (98 atoms): 202 to 659 s each on 16 vCPUs (AMD EPYC, Intel Xeon).", "levels of the glass in our DFT code, once with HSE06 and twice with dielectric-dependent PBE0, 6 runs (98 atoms): 335 to 746 s each on 16 vCPUs (AMD EPYC, Intel Xeon).", "melt and quench of the insulator on the channel with PET-MAD, 10 runs (283 atoms): 900 to 1,745 s each on 16 vCPUs (AMD EPYC, Intel Xeon).", "r²SCAN relaxation of the stack in our DFT code, 10 runs (373 atoms): 430 to 2,087 s each on 16 vCPUs (AMD EPYC, Intel Xeon)."]}